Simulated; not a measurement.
{"formula": "GaAlAs2", "space_group": "R3m", "property": "lattice thermal conductivity", "of": {"temperature_K": 300}, "method": {"name": "the phonons' Boltzmann equation with three-phonon, four-phonon and isotope scattering, and wave-like tunnelling between branches, on forces from r²SCAN", "program": "The DFT code, phono3py 4.13 and FourPhonon 1.3, with our own scripts for the force constants", "known_error": "In our test of r²SCAN near 300 K on 44 crystals that are bonded in three dimensions, it lay typically 13% above single crystals' measured values and 50% above polycrystals', and one in ten was off by a factor of 2."}, "notes": ["Ga and Al are ordered here on sites with like surroundings, over which a real sample may mix them at random. The conductivity is the ordered model's. Scattering by disorder is left out, so the disordered alloy's may be several times lower, above all where it mixes unlike masses.", "The conductivity is a mean over directions, for the perfect lattice as it is at 0 K, whether or not that survives to this temperature.", "The force constants were fitted to the forces in 150 randomly displaced supercells, with Born charges found by perturbation theory with r²SCAN.", "The strongest bonds set the cubic forces' share, which says little of a loosely held atom.", "The carriers' medians are weighted by the heat that each mode carries, and that of the free path needn't be the product of the other two. These medians follow whichever modes still carry the heat, so more scattering can raise them.", "Branches are counted from the lowest at each wavevector.", "The phonons' mesh has 3,249 wavevectors, and a listed mode's share of the heat is that of all its equivalent wavevectors together. The modes nearest Γ also stand for the longer waves that the mesh misses, so their shares, and those of the lowest frequencies, depend on the mesh.", "The grains' walls are taken to scatter every phonon.", "Wavevectors q are in the reciprocal axes of the conventional cell.", "The remaining notes are on the crystal's structure and ground state.", "The gap in r²SCAN is typically 20 to 30% too narrow, by our tests."], "structure": {"cell": {"a": 4.012, "c": 19.652}, "sites": [["Ga", "3a", 0, 0, 0], ["Al", "3a", 0, 0, 0.4995], ["As", "3a", 0, 0, 0.125], ["As", "3a", 0, 0, 0.6247]], "relaxed_in": "r²SCAN", "starting_structure": "a calculated one from the Materials Project"}, "values": {"conductivity_W_per_m_K": 44, "conductivity_by_axis_W_per_m_K": {"a": 46, "b": 46, "c": 39}, "isotopically_pure_conductivity_W_per_m_K": 45, "conductivity_in_100_nm_grains_W_per_m_K": 17, "lattice_thermal_diffusivity_mm2_per_s": 27, "isochoric_heat_capacity_MJ_per_m3_K": 1.64, "heat_carriers": {"median_free_path_nm": 190, "median_speed_km_per_s": 2.7, "median_lifetime_ps": 67, "percent_of_heat_capacity_that_carries_half_the_heat": 2.3}, "frequency_below_which_heat_is_carried_cm-1": {"50%": 65, "90%": 122}, "percent_of_heat_by_frequency_cm-1": {"0 to 20": 6, "20 to 40": 20, "40 to 60": 21, "60 to 80": 18, "80 to 100": 14, "100 to 120": 11, "120 to 140": 5, "140 to 160": 1, "over 160": 5}, "percent_of_heat_by_branch": {"1": 29, "2": 26, "3": 22, "4": 10, "5": 9, "6": 2, "7 to 12": 1}, "modes_that_carry_the_most_heat": [{"branch": 3, "at": "q = (1/19, 0, 0)", "equivalent_wavevectors": 6, "frequency_cm-1": 29, "speed_km_per_s": 5.7, "lifetime_ps": 250, "percent_of_heat": 2.6}, {"branch": 3, "at": "q = (1/19, 0, 1/3)", "equivalent_wavevectors": 6, "frequency_cm-1": 39, "speed_km_per_s": 5.1, "lifetime_ps": 290, "percent_of_heat": 2.4}, {"branch": 3, "at": "q = (0, 1/19, 1/3)", "equivalent_wavevectors": 6, "frequency_cm-1": 42, "speed_km_per_s": 5.3, "lifetime_ps": 230, "percent_of_heat": 2.0}, {"branch": 1, "at": "q = (0, 1/19, 1/3)", "equivalent_wavevectors": 6, "frequency_cm-1": 20, "speed_km_per_s": 2.6, "lifetime_ps": 800, "percent_of_heat": 1.7}, {"branch": 2, "at": "q = (1/19, 0, 0)", "equivalent_wavevectors": 6, "frequency_cm-1": 16, "speed_km_per_s": 3.3, "lifetime_ps": 430, "percent_of_heat": 1.5}, {"branch": 1, "at": "q = (1/19, 0, 0)", "equivalent_wavevectors": 6, "frequency_cm-1": 15, "speed_km_per_s": 3.0, "lifetime_ps": 480, "percent_of_heat": 1.4}, {"branch": 3, "at": "q = (1/19, 1/19, 1/3)", "equivalent_wavevectors": 12, "frequency_cm-1": 55, "speed_km_per_s": 5.0, "lifetime_ps": 110, "percent_of_heat": 1.4}, {"branch": 1, "at": "q = (1/19, 0, 1/3)", "equivalent_wavevectors": 6, "frequency_cm-1": 25, "speed_km_per_s": 3.4, "lifetime_ps": 360, "percent_of_heat": 1.3}], "heat_capacity_weighted_anharmonic_linewidth_percent_of_frequency": 0.31, "cubic_forces_at_classical_thermal_displacements_percent_of_harmonic": 16, "four_phonon_percent_of_heat_carrying_phonons_scattering": 10, "tunnelling_percent_of_conductivity": 0}, "measured": ["Measured on Al0.5Ga0.5As (alloy, F-43m): thermal conductivity 11 W/(m K) (alloy)."], "ground_state": {"method": "r²SCAN", "program": "dft", "energy_above_hull_meV_per_atom": 3, "magnetic_order": "none"}, "notes_on_the_results": {"notes": ["The conductivity would be 12% higher without four-phonon scattering, and 2% lower in the relaxation-time approximation.", "Our own correction for the longest sound waves, which phono3py's mesh samples poorly, gives 8% of the conductivity.", "A separate calculation of its harmonic spectrum, by frozen waves, found no imaginary mode at its own wavevectors."]}, "run_times": {"this_property": ["Drawing of randomly displaced supercells: 1 s on 4 vCPUs (Intel Xeon).", "r²SCAN single point, 2 runs (32 atoms): 7 s (12 k-points) and 17 s (24 k-points) on 16 vCPUs.", "r²SCAN single point, 152 runs: from 5 s (16 atoms, 2×2×2 k-mesh) to 82 s (32 atoms, 12 k-points) on 4 vCPUs, summing to 52 min.", "r²SCAN DFPT permittivity and Born charges with their ground state (4 atoms, 256 k-points, 864-point k-mesh for the density and further k-points of its own for the field's response): 1.7 min on 4 vCPUs (Intel Xeon Platinum 8259CL).", "phono3py and FourPhonon, phonon Boltzmann transport with three-phonon scattering and randomly sampled four-phonon processes, after a fit of force constants to given forces (4 atoms, 3,249 three-phonon q-points): 2.1 min on 16 vCPUs (AMD EPYC).", "Together these used 4.2 vCPU-hours."]}}